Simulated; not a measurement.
{"formula": "Bi6TeO12", "space_group": "R-3", "property": "surface energy and band edges", "of": {"face": "(2 1 -3 4)", "termination": "2 O, with 2 O at 0.13 Å and Bi6TeO4 at 0.44 Å beneath it as cut"}, "method": {"name": "r²SCAN on a slab, with HSE06 for the band edges that are marked so", "program": "dft", "known_error": "In our tests on ten faces, ionisation energies were on average 0.4 eV off in HSE06 and 0.8 in r²SCAN, and up to 1.1 and 1.7 too low (MgO), and seven faces' affinities 0.3 and 0.4 eV off on average, and up to 0.9 and 1.2; the surface energy is untested."}, "notes": ["The band edges are the crystal's own, and leave out the face's states in the gap.", "Layers, chains or molecules can stay where the learned potential left them, with forces under the limit, so the outer atoms' moves are unsure.", "The slab is bare and stoichiometric. A learned potential (PET-OMat) chose its cut and starting positions, from which r²SCAN relaxed it, with its middle held. A reconstruction may have been missed.", "The remaining notes are on the crystal's structure and ground state.", "With spin–orbit coupling a gap in r²SCAN is usually too narrow, so it needn't be nearer the real one than the gap without."], "values": {"surface_energy_J_per_m2": 0.65, "ionisation_energy_eV": 6.0, "electron_affinity_eV": 3.08, "ionisation_energy_hse06_eV": 6.43, "electron_affinity_hse06_eV": 2.84, "gap_at_face_eV": 2.25, "filled_surface_states_above_valence_top_eV": 0.42, "empty_surface_states_below_conduction_bottom_eV": 0.24, "tensile_surface_stress_averaged_over_directions_N_per_m": 0.8, "outer_atoms_move_out_from_slab_middle_A": {"O": {"least": -0.76, "greatest": 0.43}}}, "structure": {"cell": {"a": 10.501, "c": 9.341}, "sites": [["Bi", "18f", 0.046, 0.236, 0.6573], ["Te", "3a", 0, 0, 0], ["O", "18f", 0.0413, 0.1704, 0.8846], ["O", "18f", 0.0386, 0.1999, 0.3895]], "relaxed_in": "r²SCAN", "starting_structure": "a calculated one from the Open Quantum Materials Database", "slab": {"atoms": 171, "thickness_A": 17.4, "surface_cell": {"a": 6.82, "b": 22.73, "gamma": 83.6}}}, "ground_state": {"method": "r²SCAN", "program": "dft", "energy_above_hull_meV_per_atom": 12, "magnetic_order": "none"}, "notes_on_the_results": {"notes": ["The cut breaks 10.4 Bi–O (2.17 to 2.53 Å) and 1.3 Te–O (1.94 Å) bonds per nm², besides 3.9 Bi–O (2.72 to 2.94 Å) contacts, for the two new faces together.", "The values leave out spin–orbit coupling, which takes the crystal's gap from 2.91 to 2.69 eV, and can move both band edges.", "The remaining notes are on the crystal's structure and ground state.", "Without spin–orbit coupling, a wide gap in r²SCAN of an oxide of Bi is typically within about 10% of the measured edge of absorption."]}, "run_times": {"this_property": ["The learned potential PET-OMat, first guess at the structure, which DFT may not use (19 atoms): 9 s on 4 vCPUs (Intel Xeon).", "The learned potential PET-OMat, screening and relaxations of candidate slabs, 3 runs (at most 128 atoms): from 2.2 min (1 face) to 9.2 min (14 faces) on 16 vCPUs (AMD EPYC), summing to 14 min.", "r²SCAN relaxation in a fixed cell, 6 runs (cell with vacuum): from 17 s (38 atoms, 6 k-points, 7 steps) to 2.7 min (171 atoms, 3 k-points, 8 steps) on 16 vCPUs (AMD EPYC), summing to 9.5 min.", "r²SCAN single point, 9 runs: from 14 s (19 atoms, 78 k-points) to 2.5 min (171 atoms, 6 k-points, cell with vacuum) on 16 vCPUs (AMD EPYC), summing to 7.8 min.", "r²SCAN single point, 3 runs: from 14 s (19 atoms, 39 k-points) to 28 s (38 atoms, 4 k-points, cell with vacuum) on 4 vCPUs (AMD EPYC), summing to 63 s.", "r²SCAN single point with band energies, 3 runs (cell with vacuum): from 43 s (57 atoms, 9 k-points, bands at 20 k-points) to 5.4 min (171 atoms, 6 k-points, bands at 14 k-points) on 16 vCPUs (AMD EPYC), summing to 9.0 min.", "r²SCAN single point with band energies, 2 runs (19 atoms, bands at 1 k-point): 8 s (3×3×3 k-mesh) and 11 s (54 k-points) on 4 vCPUs (AMD EPYC).", "HSE06 single point with band energies (19 atoms, 54 k-points, bands at 3 k-points): 45 s on 16 vCPUs (AMD EPYC).", "HSE06 single point (38 atoms, 4 k-points, cell with vacuum): 7.8 min on 16 vCPUs (AMD EPYC).", "HSE06 single point, 2 runs (114 atoms, 2 k-points, cell with vacuum): 37 to 72 min each on 32 vCPUs.", "Together these used 71 vCPU-hours.", "These runs were for 3 cuts of its faces together."]}}